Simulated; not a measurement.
{"title": "Selective deposition: binding and first reactions of Ru(tmm)(CO)₃ [tricarbonyl(trimethylenemethane)ruthenium] on bare tetragonal W₂N(001), of the β-Mo₂N type", "notation": "A star marks what is bound to the surface. tmm is trimethylenemethane and CO is carbonyl.", "series": [{"series": "Selective deposition: Ru(tmm)(CO)₃ [tricarbonyl(trimethylenemethane)ruthenium] on each surface", "what_changes": "the surface"}, {"series": "Selective deposition: each precursor on bare tetragonal W₂N(001), of the β-Mo₂N type", "what_changes": "the precursor"}], "method": {"slab": "The slab was cut from the bulk crystal, with 4 atomic layers. The lowest 2 are held at the bulk's places. The best arrangements from annealing with the learned potential PET-MAD-S were at most 0.01 eV lower in DFT. For this record DFT relaxed all but the 48 held atoms of the slab's 96 (W₆₄N₃₂), in a periodic cell of 12.10 by 12.10 Å at 90° (1.46 nm²) that is 27.5 Å high.", "dft": "Plane-wave PAW DFT, with a cutoff of 540 eV (around which the plane waves fade out), a 3×3 mesh of k-points centred on Γ, Gaussian smearing of 0.2 eV and a dipole correction. Each gas is one molecule in a box, at the same cutoff. Structures were converged on r²SCAN+rVV10's own forces, to 0.03 eV/Å unless a doubt says otherwise, by our optimiser, in which a learned potential only chooses the next point. Each energy is then a single point with a search for lower electronic states, magnetic ones included. The values in optB88-vdW, rev-vdW-DF2 and RPBE are such single points on r²SCAN+rVV10's structures, and not those methods' own minima or saddles. RPBE has no dispersion term, so can put a state that dispersion binds, as it does a large adsorbed molecule, far too high.", "search_for_poses": "Poses of the whole molecule were proposed by the learned potential PET-MAD-S 1.6.0 and another learned potential, from 240 starts and by brief heating. DFT relaxed 7 of the lowest. The bound state is the lowest that stayed whole, of those and of the reactions' own starts, and a lower one may exist.", "search_for_reactions": "The sorts of reaction were chosen by rule, from the molecule's groups and the face's sites. Each was searched with the potential PET-MAD (PET-MAD-S 1.6, learned from r²SCAN without spin), with D3(BJ) added, from many docked starts at a few sites of each kind and from the lowest poses, by climbing from half-made bonds and by driving them. DFT followed the likeliest paths of the likeliest sorts, going by their tops and by how firmly their products are held. A product is its own path's, and a lower one may lie at another site. A saddle has a negative curvature in DFT, and was followed down on both sides. No barrier was searched for between the gas, the bound state and a path's own start. A lower path, or another reaction altogether, may exist.", "warnings": "The optimiser's points go through the program's interface for dynamics, which can warn of a trajectory's energy whenever the search jumps to an unrelated structure. A real change of electronic state at a given structure shows against its single point, and is then listed as a doubt.", "states": "All of these are r²SCAN+rVV10's, unless a key names another method. An atom's number is its place in the cell, and a bonded neighbour is any atom within about 1.3 times the sum of the covalent radii, which at a saddle can be a mere contact. Energies count from the surface before the step, with any arriving gas far away. An imaginary wavenumber is from DFT's curvature along a direction that the optimiser's model gave, so its size is a lower limit. Atoms' moments are Hirshfeld's. Where a molecule has no bound empty level, its LUMO is a state of its box. A d band's centre is taken from 10 eV below the Fermi level to 5 eV above. The dipole is the whole cell's, and is positive where its positive end is on top. Lists of vibrations hold the other atoms still, and so can give a smaller imaginary one. Positions are those of the molecule and the atoms that hold it, with the vacuum along +z."}, "known_errors": ["This method's transition states missed our check against measurements: r²SCAN+rVV10 put 18 of 19, mostly of small molecules on silicon and metals, lower against the gas than experiments do, and was off by 0.38 eV on average (76% of their mean size, or 3.7 decades in a rate at 250 °C), and rev-vdW-DF2 by 0.30 eV (59%). A second check judged r²SCAN+rVV10's mean errors by pass marks that we fixed beforehand. Its measurements are mostly of small molecules, and its desorptions mostly of weakly bound ones, near 200 K. The 55 free-energy barriers to desorption from metals were 22% off, mostly too high, which passes, but is no better than guessing one value for all (rev-vdW-DF2 was 30% off, mostly too low, and misses). Without Au and Ag r²SCAN+rVV10's error is 32%, which would miss. The 31 on bare oxides and graphite were 18% off, which passes (rev-vdW-DF2 was 29% off, and misses). The 20 prefactors of desorption were 1.5 decades off, mostly too high, which only just passes, but is no better than guessing one value for all. The 16 free-energy barriers to a first reaction on metals were 26% off, mostly too low, which misses (rev-vdW-DF2 was 26% off, mostly too low, and misses). The 14 free-energy barriers to a layer's decomposition on metals were 51% off, mostly too high, which misses, and is no better than guessing one value for all (rev-vdW-DF2 was 50% off, and misses). The worst was four times too high, in a perfect layer that left its fragments no free site, and 3 more layers gave no value. The 10 chances that a precursor reacts at a collision were 4.2 decades off, too high in 8, which misses, and is no better than guessing one value for all (rev-vdW-DF2 was 4.0 decades off, too high in 8, and misses). About half of those references are our estimates from the dose that saturates a face, whereas the calculation is for its best site. The 12 chances that H₂ or CH₄ reacts at a collision with a metal were 1.6 decades off, too high in 12, which passes (rev-vdW-DF2 was 1.0 decades off, too high in 10, and passes). The 43 full layers' densities were 27% off, which misses. On metals the outcome was right for 42 of 43 molecules that react on heating, and 18 of 27 that leave whole, which misses. Another 5 of its slowest cases hadn't ended. No rate was checked for a precursor of Mo, Ru or Hf, on a native oxide, or for any precursor on a layer.", "In r²SCAN+rVV10, 39 bound states moved by 0.02 eV on average (1% of the binding), and by 0.2 eV at most. The tops of 34 fastest reactions moved by 0.11 eV (11% of the barrier): four were lower by 0.1 to 0.5 eV, and three were higher, the worst by 0.8 and 1.2 eV. Once a slower reaction's top fell by 0.5 eV, which made it the fastest. Both searches share their potentials and their rules for sites, so they can miss the same path.", "Outside the rates, energies are electronic ones, extrapolated to no smearing, with no zero-point, thermal or entropy terms and no spin–orbit coupling. They hold for this slab and coverage, and the slab's size wasn't varied for this case.", "The face is one ideal slab, without steps, defects or impurities other than any that its description names, and it carries one such molecule in each cell.", "These are calculated steps on ideal slabs, and no forecast of whether or where a film grows, even where the methods agree. A rule that we built on such steps called 22 of 50 published cases of selective deposition rightly (44%), where always saying “no selectivity” gets 25.", "The W₂N(001) slab isn't in its lowest form. The values here count from the slab as it was prepared, unless they say otherwise."], "doubts": ["This ordered crystal is a model of the cubic phase, whose N atoms are disordered.", "Some of these results are doubtful; see the notes after them."], "binding": {"value": {"quantity": "adsorption energy, which is negative where it binds. With its sign turned it's the barrier to desorption, if none lies in the way of adsorption", "eV": {"r²SCAN+rVV10": -5.27, "optB88-vdW": -4.17, "rev-vdW-DF2": -4.31, "RPBE": -1.41}, "agreement": "The slab's 3 methods with dispersion agree on the sign, and span 1.10 eV, or 21% of r²SCAN+rVV10's value. RPBE, without dispersion, has the same sign as r²SCAN+rVV10."}, "relaxed_poses_above_the_lowest_in_r²SCAN+rVV10_eV": "0.00, 0.00, 0.60, 0.81, 1.06, 1.15, 1.32. These are the relaxations' own energies, before any search for a lower magnetic state.", "held_by": "7 bonds between its C and the face's W, 3 bonds between its O and the face's W and 1 bond between its Ru and the face's N", "shortest_distances_Å": {"its C to the face's W": 2.13, "its O to the face's W": 2.09, "its Ru to the face's N": 2.44}, "its_most_stretched_bond": "Ru–C, by 73%", "states": {"the surface alone": {"bonded_neighbours_Å": {"W73": "N82 2.17, N85 2.17, W65 2.69, W66 2.69", "W94": "N57 2.01, N81 2.15, N82 2.16"}, "bader_charges_e": {"W73": 0.65, "W94": 1.0}, "moments_muB": {"cell": 0.0, "W73": 0.0, "W94": 0.01}, "work_function_eV": 3.89, "d_band_centres_from_the_fermi_level_eV": {"W73": -0.58, "W94": -0.7}, "cell's_moment_by_method_muB": {"r²SCAN+rVV10": 0.0, "rev-vdW-DF2": 0.0, "optB88-vdW": 0.0, "RPBE": 0.0}, "dipole_e_Å": 0.44}, "the free molecule": {"bonded_neighbours_Å": {"Ru97": "C110 1.91, C108 1.91, C112 1.91, C99 2.08, C98 2.24, C101 2.24, C100 2.24", "C112": "O113 1.14, Ru97 1.91"}, "bader_charges_e": {"Ru97": 0.9, "C112": 1.01}, "homo_lumo_gap_eV": {"r²SCAN+rVV10": 5.03}}, "the bound molecule": {"bonded_neighbours_Å": {"W73": "N82 2.21, N85 2.29, C110 2.23, C112 2.26, W66 2.78, W65 2.82", "W94": "N57 2.07, N81 2.10, N82 2.29, C112 2.13", "Ru97": "C108 1.81, C110 1.96, C112 2.02, C100 2.22, N82 2.44", "C112": "O113 1.38, Ru97 2.02, W94 2.13, W73 2.26"}, "bader_charges_e": {"W73": 0.94, "W94": 1.21, "Ru97": 0.76, "C112": -0.17, "sum over the atoms from the gas": -2.9}, "moments_muB": {"cell": 0.02, "W73": 0.0, "W94": 0.01, "Ru97": 0.0, "C112": 0.0}, "work_function_eV": 4.27, "dipole_e_Å": 0.12}}, "vibrations": {"method": "r²SCAN+rVV10, harmonic, with imaginary wavenumbers written as negative", "moving_atoms": "C7H6NO3Ru", "zero_point_energy_less_the_reactants_eV": -0.15, "wavenumbers_per_cm": [3143, 3084, 3083, 3065, 2561, 2269, 2009, 1490, 1455, 1429, 1330, 1270, 1228, 1111, 1067, 1050, 1045, 979, 968, 902, 870, 714, 678, 659, 650, 627, 601, 572, 560, 553, 529, 505, 502, 486, 475, 433, 417, 412, 386, 375, 359, 339, 322, 303, 237, 231, 194, 181, 165, 142, 118, 113, 62, 57]}, "positions_Å": "N57 1.49 1.53 10.07; W65 2.91 -0.11 10.27; W66 6.14 3.12 10.26; W73 4.50 1.57 11.88; W75 4.47 7.51 12.00; W78 1.52 4.60 11.97; W80 1.60 -1.54 12.02; N81 -0.04 -0.05 12.41; N82 2.95 3.12 12.12; N85 6.13 0.04 12.36; W89 4.56 -1.27 12.12; W90 7.46 1.63 12.10; W91 4.75 4.68 12.20; W94 1.55 1.30 12.13; W96 1.49 7.34 12.10; Ru97 3.76 2.39 14.30; C98 4.22 5.85 14.11; C99 3.00 5.23 14.56; C100 3.01 4.12 15.46; C101 1.76 5.69 13.98; H102 4.14 6.98 14.06; H103 5.10 5.64 14.73; H104 2.04 3.86 15.87; H105 3.77 4.21 16.24; H106 0.87 5.39 14.54; H107 1.73 6.85 14.04; C108 4.50 1.59 15.75; O109 5.01 1.05 16.64; C110 5.43 2.91 13.41; O111 6.73 2.74 13.73; C112 3.12 0.69 13.43; O113 3.32 -0.66 13.67"}, "notes_on_the_binding": ["In optB88-vdW the atoms' moments differ much from r²SCAN+rVV10's in the surface alone and the bound molecule.", "In rev-vdW-DF2 the atoms' moments differ much from r²SCAN+rVV10's in the surface alone and the bound molecule.", "In RPBE the atoms' moments differ much from r²SCAN+rVV10's in the surface alone and the bound molecule."], "reactions": [{"sort": "scission of one of its C–H bonds on the face's metal atoms", "equation": "Ru(tmm)(CO)₃ → C₇H₅O₃Ru* + H*, by C–H scission, on the face's metal atoms", "reacting_bonds": {"where_the_path's_search_began": "at a C bonded to one C, two H and one Ru, with the molecule's H brought to a W atom bonded to two N, and its C to a W atom bonded to three N", "bonds_to_break": ["C98–H102"], "pairs_that_the_search_drew_together": ["H102–W75", "C98–W91"]}, "outcome": "One saddle was found on the path. The product has a lower form, which a learned potential found and DFT relaxed, and the way to it wasn't calculated. The reaction energy is that form's.", "doubts": ["Some of these results are doubtful; see the notes after them."], "values": [{"quantity": "barrier, from the bound molecule to the highest saddle", "eV": {"r²SCAN+rVV10": 0.59, "optB88-vdW": 0.61, "rev-vdW-DF2": 0.58, "RPBE": 0.61}, "agreement": "The slab's 3 methods with dispersion span 0.03 eV, or 5% of r²SCAN+rVV10's value."}, {"quantity": "energy of the highest saddle, from the reactants apart", "eV": {"r²SCAN+rVV10": -4.68, "optB88-vdW": -3.56, "rev-vdW-DF2": -3.73, "RPBE": -0.8}, "agreement": "The slab's 3 methods with dispersion agree on the sign, and span 1.12 eV, or 24% of r²SCAN+rVV10's value. RPBE, without dispersion, has the same sign as r²SCAN+rVV10."}, {"quantity": "reaction energy with all the products on the surface, from the reactants apart", "eV": {"r²SCAN+rVV10": -5.61, "optB88-vdW": -4.35, "rev-vdW-DF2": -4.51, "RPBE": -1.59}, "agreement": "The slab's 3 methods with dispersion agree on the sign, and span 1.26 eV, or 22% of r²SCAN+rVV10's value. RPBE, without dispersion, has the same sign as r²SCAN+rVV10."}], "notes": ["In the potential, 4 of the 29 paths that were found reached the product with no saddle.", "In optB88-vdW the atoms' moments differ much from r²SCAN+rVV10's in the surface before the step, the path's start, the saddle, the path's end and the settled product.", "In rev-vdW-DF2 the atoms' moments differ much from r²SCAN+rVV10's in the surface before the step, the path's start, the saddle, the path's end and the settled product.", "In RPBE the atoms' moments differ much from r²SCAN+rVV10's in the surface before the step, the path's start, the saddle, the path's end and the settled product."], "states": [{"state": "the path's start", "is": "a minimum", "energy_eV": -5.27, "lengths_Å": {"C98–H102": 1.14, "H102–W75": 2.15, "C98–W91": 2.3}, "bonded_neighbours_Å": {"W75": "N84 2.12, N87 2.26, H102 2.15, W67 2.63, W68 2.78", "W91": "N58 2.09, N87 2.12, N82 2.38, C110 2.26, C98 2.30", "C98": "H103 1.09, H102 1.14, C99 1.44, W91 2.30", "H102": "C98 1.14, W75 2.15"}, "bader_charges_e": {"W75": 0.74, "W91": 1.33, "C98": -0.3, "H102": -0.09, "sum over the atoms from the gas": -2.89}, "moments_muB": {"cell": 0.03, "W75": 0.0, "W91": 0.0, "C98": 0.0, "H102": 0.0}, "work_function_eV": 4.27, "dipole_e_Å": 0.12, "other_bonds_since_the_reactants": "W73–C110, W73–C112, W78–C101, W80–O113, N82–Ru97, W89–O113, W90–O111, W91–C110 and 3 more formed, and Ru97–C98, Ru97–C99 and Ru97–C101 parted"}, {"state": "the saddle", "is": "a saddle", "energy_eV": -4.68, "lengths_Å": {"C98–H102": 1.69, "H102–W75": 1.75, "C98–W91": 2.18}, "imaginary_wavenumber_per_cm": 786, "bonded_neighbours_Å": {"W75": "H102 1.75, N84 2.10, N87 2.35, C98 2.38, W67 2.75, W68 2.86", "W91": "N58 2.10, N87 2.12, N82 2.40, C98 2.18, C110 2.24", "C98": "H103 1.09, C99 1.42, W91 2.18, W75 2.38", "H102": "W75 1.75"}, "bader_charges_e": {"W75": 0.94, "W91": 1.38, "C98": -0.46, "H102": -0.2, "sum over the atoms from the gas": -3.18}, "moments_muB": {"cell": 0.3, "W75": 0.01, "W91": 0.0, "C98": 0.0, "H102": 0.0}, "work_function_eV": 4.4, "dipole_e_Å": 0.01, "other_bonds_since_the_reactants": "W73–C110, W73–C112, W78–C101, N82–Ru97, W89–O113, W90–O111, W91–C110, W94–C112 and 2 more formed, and Ru97–C98, Ru97–C99 and Ru97–C101 parted"}, {"state": "the path's end", "is": "a minimum", "energy_eV": -5.16, "lengths_Å": {"C98–H102": 3.24, "H102–W75": 2.17, "C98–W91": 2.29}, "bonded_neighbours_Å": {"W75": "N84 2.09, N87 2.40, C98 2.19, W67 2.72, W68 2.90", "W91": "N58 2.08, N87 2.10, N82 2.43, C110 2.21, C98 2.29", "C98": "H103 1.10, C99 1.42, W75 2.19, W91 2.29", "H102": "W89 1.85"}, "bader_charges_e": {"W75": 1.06, "W91": 1.37, "C98": -0.58, "H102": -0.41, "sum over the atoms from the gas": -3.57}, "moments_muB": {"cell": 0.05, "W75": 0.01, "W91": 0.0, "C98": 0.0, "H102": 0.0}, "work_function_eV": 4.48, "dipole_e_Å": -0.07, "other_bonds_since_the_reactants": "W73–C110, W73–C112, W74–O111, W75–C98, W78–C101, N82–Ru97, W89–H102, W89–O113 and 5 more formed, and Ru97–C98, Ru97–C99 and Ru97–C101 parted"}, {"state": "the settled product", "bonded_neighbours_Å": {"W75": "N84 2.10, N87 2.32, C98 2.20, W67 2.59, W68 2.89", "W91": "N58 2.08, N87 2.13, N82 2.37, C110 2.21, C98 2.30", "C98": "H103 1.10, C99 1.42, W75 2.20, W91 2.30", "H102": "W76 1.73"}, "bader_charges_e": {"W75": 0.97, "W91": 1.37, "C98": -0.57, "H102": -0.38}, "moments_muB": {"cell": 0.5, "W75": 0.01, "W91": 0.01, "C98": 0.0, "H102": 0.0}, "work_function_eV": 4.55, "dipole_e_Å": -0.13}], "vibrations_at_its_top": {"method": "r²SCAN+rVV10, harmonic, with imaginary wavenumbers written as negative", "moving_atoms": "C7H6NO3RuW", "zero_point_energy_less_the_reactants_eV": -0.27, "wavenumbers_per_cm": [3133, 3067, 3060, 3056, 2232, 2014, 1801, 1499, 1452, 1369, 1301, 1213, 1161, 1081, 1058, 1020, 969, 931, 913, 871, 703, 674, 654, 637, 608, 601, 587, 562, 553, 536, 533, 532, 505, 477, 440, 417, 414, 405, 379, 376, 360, 336, 309, 274, 230, 212, 194, 166, 158, 149, 141, 128, 117, 114, 62, 58, -789]}, "positions_Å": {"the saddle": "N58 4.51 4.53 10.11; W67 2.99 6.03 10.32; W68 6.06 9.09 10.35; W73 4.50 1.59 11.88; W75 4.43 7.53 12.11; W78 1.53 4.59 11.97; N82 2.95 3.11 12.12; N84 2.99 9.06 12.17; N87 6.30 6.12 12.32; W89 4.56 10.83 12.13; W90 7.45 1.63 12.10; W91 4.76 4.68 12.18; W94 1.56 1.30 12.14; W96 1.46 7.34 12.10; Ru97 3.78 2.47 14.31; C98 4.25 5.95 13.88; C99 3.10 5.34 14.45; C100 3.21 4.30 15.45; C101 1.79 5.69 13.94; H102 4.44 7.62 13.86; H103 5.14 5.88 14.51; H104 2.29 4.11 16.01; H105 4.06 4.43 16.12; H106 0.96 5.35 14.55; H107 1.68 6.85 14.02; C108 4.50 1.69 15.78; O109 5.02 1.17 16.68; C110 5.45 2.93 13.41; O111 6.74 2.74 13.72; C112 3.15 0.73 13.45; O113 3.39 -0.60 13.70", "the settled product": "N58 4.51 4.53 10.13; W67 3.06 6.10 10.33; W68 6.06 9.08 10.36; W73 4.51 1.58 11.88; W75 4.40 7.46 12.09; W76 7.55 10.59 12.02; W78 1.51 4.60 11.95; N82 2.95 3.12 12.11; N84 3.01 9.03 12.20; N87 6.28 6.13 12.33; W89 4.54 10.84 12.12; W90 7.46 1.64 12.09; W91 4.75 4.66 12.20; W94 1.55 1.30 12.14; W96 1.45 7.33 12.10; Ru97 3.79 2.49 14.30; C98 4.23 6.16 13.85; C99 3.16 5.41 14.40; C100 3.33 4.36 15.40; C101 1.81 5.67 13.91; H102 7.50 10.57 13.75; H103 5.15 6.06 14.44; H104 2.44 4.20 16.01; H105 4.21 4.51 16.01; H106 1.02 5.28 14.55; H107 1.63 6.82 14.02; C108 4.50 1.75 15.81; O109 5.00 1.27 16.73; C110 5.46 2.96 13.41; O111 6.76 2.78 13.71; C112 3.14 0.74 13.44; O113 3.36 -0.61 13.67"}, "notes_on_the_results": {"doubts": ["The program warned of the electronic state or energy of the settled product (unconfirmed state)."]}}, {"sort": "scission of its Ru–CO bond", "equation": "Ru(tmm)(CO)₃ → Ru(tmm)(CO)₂* + CO*", "reacting_bonds": {"where_the_path's_search_began": "with only the ligand brought to a W atom bonded to three N", "bonds_to_break": ["Ru97–C110"], "pairs_that_the_search_drew_together": ["C110–W91"]}, "outcome": "One saddle was found on the path.", "doubts": ["Some of these results are doubtful; see the notes after them."], "values": [{"quantity": "barrier, from the bound molecule to the highest saddle", "eV": {"r²SCAN+rVV10": 0.74, "optB88-vdW": 0.75, "rev-vdW-DF2": 0.72, "RPBE": 0.76}, "agreement": "The slab's 3 methods with dispersion span 0.03 eV, or 4% of r²SCAN+rVV10's value."}, {"quantity": "energy of the highest saddle, from the reactants apart", "eV": {"r²SCAN+rVV10": -4.52, "optB88-vdW": -3.42, "rev-vdW-DF2": -3.59, "RPBE": -0.65}, "agreement": "The slab's 3 methods with dispersion agree on the sign, and span 1.10 eV, or 24% of r²SCAN+rVV10's value. RPBE, without dispersion, has the same sign as r²SCAN+rVV10."}, {"quantity": "reaction energy with all the products on the surface, from the reactants apart", "eV": {"r²SCAN+rVV10": -5.57, "optB88-vdW": -4.55, "rev-vdW-DF2": -4.6, "RPBE": -2.02}, "agreement": "The slab's 3 methods with dispersion agree on the sign, and span 1.02 eV, or 18% of r²SCAN+rVV10's value. RPBE, without dispersion, has the same sign as r²SCAN+rVV10."}], "notes": ["In optB88-vdW the atoms' moments differ much from r²SCAN+rVV10's in the surface before the step, the path's start, the saddle and the path's end.", "In rev-vdW-DF2 the atoms' moments differ much from r²SCAN+rVV10's in the surface before the step, the path's start, the saddle and the path's end.", "In RPBE the atoms' moments differ much from r²SCAN+rVV10's in the surface before the step, the path's start, the saddle and the path's end."], "states": [{"state": "the saddle", "is": "a saddle", "energy_eV": -4.52, "lengths_Å": {"Ru97–C110": 3.26, "C110–W91": 2.09}, "imaginary_wavenumber_per_cm": 18, "bonded_neighbours_Å": {"W91": "N87 2.09, N58 2.09, N82 2.41, C110 2.09, C98 2.25", "Ru97": "C108 1.84, C112 2.04, C100 2.24, N82 2.24", "C110": "O111 1.33, W91 2.09, W73 2.16, W90 2.48, W74 2.57"}, "bader_charges_e": {"W91": 1.41, "Ru97": 0.45, "C110": -0.14, "sum over the atoms from the gas": -3.27}, "moments_muB": {"cell": -0.04, "W91": 0.0, "Ru97": 0.01, "C110": 0.0}, "work_function_eV": 4.19, "dipole_e_Å": 0.18, "other_bonds_since_the_reactants": "W73–C110, W73–C112, W74–C110, W74–O111, W78–C101, W80–O113, N82–Ru97, W89–C112 and 7 more formed, and Ru97–C98, Ru97–C99 and Ru97–C101 parted"}, {"state": "the path's end", "is": "a minimum", "energy_eV": -5.57, "lengths_Å": {"Ru97–C110": 3.75, "C110–W91": 2.15}, "bonded_neighbours_Å": {"W91": "N87 2.11, N58 2.15, N82 2.23, C110 2.15, C98 2.26", "Ru97": "C108 1.85, C112 1.96, C100 2.27, N82 2.33", "C110": "O111 1.29, W91 2.15, W90 2.17, W73 2.34, W74 2.38"}, "bader_charges_e": {"W91": 1.44, "Ru97": 0.36, "C110": -0.07, "sum over the atoms from the gas": -2.84}, "moments_muB": {"cell": 0.09, "W91": -0.01, "Ru97": 0.0, "C110": 0.0}, "work_function_eV": 4.33, "dipole_e_Å": 0.06, "other_bonds_since_the_reactants": "W73–C110, W73–C112, W74–C110, W78–C101, N82–Ru97, W89–C112, W89–O113, W90–C110 and 2 more formed, and Ru97–C98, Ru97–C99 and Ru97–C101 parted"}], "notes_on_the_results": {"doubts": ["Its top has no imaginary vibration among the atoms that were moved, so it's very flat, or needs more of the face to move.", "At the saddle none of the step's own bonds is clearly forming or breaking: each is either well beyond a bond's length or little changed by the unstable mode, in which O109 moves most. So it's either a very loose saddle or that of another motion on the way, such as a group's turning. Values that rest on it are this path's, and a better path may lie lower."]}}], "other_sorts_that_were_searched": [{"sort": "scission of one of its C–H bonds at the face's N", "equation": "Ru(tmm)(CO)₃ → C₇H₅O₃Ru* + H*, by C–H scission, with the H going to the face's N", "outcome": "The potential ranked it behind those above, so DFT didn't follow it."}, {"sort": "scission of its Ru–tmm bond", "equation": "Ru(tmm)(CO)₃ → Ru(CO)₃* + tmm*", "outcome": "The potential ranked it behind those above, so DFT didn't follow it."}], "rates": {"about": "Rates are by transition-state theory, from each named method's energies on r²SCAN+rVV10's structures, with a value for each temperature. The spread is the range of the methods' logarithms. rev-vdW-DF2 and optB88-vdW are close kin, so their agreement shows little. Gases are ideal, with their translation, rigid rotation, symmetry number and spin. Calculated vibrations are r²SCAN+rVV10's harmonic ones, of the whole molecule and of the surface's light atoms that it engages. A small imaginary one counts as real, and any under 50 cm⁻¹ is raised to that. Estimated vibrations come from a rule of ours, which turns a gas's rigid motions into soft vibrations and is fitted to calculated ones, so their prefactors are only typical ones. On 919 calculated states, most of them outside that fit, it misses the free energy's thermal part by 12% on average (about 13-fold in a rate at 280 °C), and by far more with bulky ligands, so it's shifted to match a like calculated state where there is one. Every site is taken to cover 0.2 nm², to match the calculated one, to ignore its neighbours and to trap each molecule that strikes it while it's empty. Desorption follows from that by detailed balance. “At once” marks a constant over kT/h, about 10¹³ s⁻¹, where this theory fails and no spread is given. A reaction's rate is how fast an unreacted site is converted for good, if that were its only reaction. A product can fall back until its by-product leaves, or until a further step uses it up, which is assumed to take a second. Only the time that a site spends unreacted is counted, so a rate can exceed that step's. An H atom that splits off an arriving molecule on a metal is assumed not to return. The rate includes the wait for a molecule, so it can't exceed the collisions, and methods that all reach that limit may still differ on the barrier. Tunnelling, other conformers and a weakly bound molecule's free gliding are left out, so the spread isn't the whole error. These are single steps on an ideal face, and not rates of growth.", "celsius": [150, 250, 350, 450], "gas_pressure_Pa": 10, "log10_collisions_with_a_site_per_second": [4.2, 4.2, 4.1, 4.1], "the_whole_molecule": {"vibrations": "calculated", "entropy_of_adsorption_J_per_mol_K_at_250_C_and_1_bar": -248, "desorption": {"log10_prefactor_per_second_at_250_C": 20.9, "arrhenius_activation_energy_eV_at_250_C": {"r²SCAN+rVV10": 5.38, "rev-vdW-DF2": 4.42, "optB88-vdW": 4.28}, "log10_rate_constant_per_second": {"r²SCAN+rVV10": [-43.2, -30.9, -22.6, -16.7], "rev-vdW-DF2": [-31.8, -21.7, -14.9, -10.0], "optB88-vdW": [-30.1, -20.4, -13.8, -9.0], "spread": [13.1, 10.5, 8.8, 7.7]}}, "log10_share_of_sites_taken_if_it_did_not_react": {"r²SCAN+rVV10": [0.0, 0.0, 0.0, 0.0], "rev-vdW-DF2": [0.0, 0.0, 0.0, 0.0], "optB88-vdW": [0.0, 0.0, 0.0, 0.0], "spread": [0.0, 0.0, 0.0, 0.0]}}, "reactions": [{"equation": "Ru(tmm)(CO)₃ → C₇H₅O₃Ru* + H*, by C–H scission, on the face's metal atoms", "note": "By r²SCAN+rVV10 at 350 °C its H could return within a second, so its rate holds only if that H is carried off.", "vibrations": "calculated", "over_its_transition_state_from_the_bound_molecule": {"log10_prefactor_per_second_at_250_C": 13.0, "arrhenius_activation_energy_eV_at_250_C": {"r²SCAN+rVV10": 0.5, "rev-vdW-DF2": 0.49, "optB88-vdW": 0.52}, "log10_rate_constant_per_second": {"r²SCAN+rVV10": [7.1, 8.2, 9.0, 9.5], "rev-vdW-DF2": [7.2, 8.3, 9.1, 9.6], "optB88-vdW": [6.8, 8.0, 8.8, 9.4], "spread": [0.4, 0.3, 0.3, 0.2]}}, "log10_reverse_rate_constant_per_second": {"r²SCAN+rVV10": [2.2, 4.3, 5.7, 6.8], "rev-vdW-DF2": [4.0, 5.8, 7.0, 7.8], "optB88-vdW": [3.9, 5.6, 6.9, 7.7], "spread": [1.8, 1.5, 1.3, 1.0]}, "log10_chance_that_a_colliding_molecule_reacts_before_it_leaves": {"r²SCAN+rVV10": [0.0, 0.0, 0.0, 0.0], "rev-vdW-DF2": [0.0, 0.0, 0.0, 0.0], "optB88-vdW": [0.0, 0.0, 0.0, 0.0], "spread": [0.0, 0.0, 0.0, 0.0]}, "log10_rate_per_site_per_second_if_it_were_the_only_reaction": {"r²SCAN+rVV10": [4.2, 4.2, 4.1, 4.1], "rev-vdW-DF2": [4.2, 4.2, 4.1, 4.1], "optB88-vdW": [4.2, 4.2, 4.1, 4.1], "spread": [0.0, 0.0, 0.0, 0.0]}}, {"equation": "Ru(tmm)(CO)₃ → Ru(tmm)(CO)₂* + CO*", "note": "By r²SCAN+rVV10 at 250 °C its product mostly falls back, so its rate rests on the assumed further step, and would be higher if that is quicker.", "vibrations": "calculated and estimated", "over_its_transition_state_from_the_bound_molecule": {"log10_prefactor_per_second_at_250_C": 13.0, "log10_rate_constant_per_second": {"r²SCAN+rVV10": [4.6, 6.2, 7.3, 8.1], "rev-vdW-DF2": [4.9, 6.4, 7.5, 8.3], "optB88-vdW": [4.5, 6.1, 7.2, 8.0], "spread": [0.4, 0.3, 0.3, 0.3]}}, "log10_rate_per_site_per_second_if_it_were_the_only_reaction": {"r²SCAN+rVV10": [3.6, 3.0, 2.5, 2.2], "rev-vdW-DF2": [3.6, 3.0, 2.5, 2.1], "optB88-vdW": [4.0, 3.7, 3.2, 2.7], "spread": [0.4, 0.7, 0.7, 0.6]}}]}, "notes_on_the_results": {"doubts": ["The bound molecule has a bond far longer than in the gas (Ru–C, by 73%), so it's only loosely called whole. Its binding, and the barriers that count from it, are those of a molecule that has already opened or partly come apart."]}, "run_times": ["placing of the adsorbate's starts, by geometry alone: 5 s on 4 vCPUs (Intel Xeon).", "relaxations with a learned potential, and not DFT, 2 runs (113 atoms): 2 to 29 s each on one shared H100.", "anneals by molecular dynamics, and relaxations with a learned potential, and not DFT, 3 runs (113 atoms): 28 to 73 s each on one shared H100.", "search for poses with the learned potential PET-MAD-S 1.6.0 and D3 (113 atoms): 1,469 s on 16 vCPUs (AMD EPYC).", "r²SCAN+rVV10 relaxation, with the learned potential PET-MAD choosing the steps, 8 runs (96 to 113 atoms): 414 to 1,977 s each on 16 vCPUs (AMD EPYC, Intel Xeon).", "a run of the DFT code that needed more memory, 2 runs (96 to 113 atoms): 1,967 to 3,144 s each on 16 vCPUs (AMD EPYC).", "r²SCAN+rVV10 single point, with a search for lower electronic states, 4 runs (96 to 113 atoms): 1,946 to 11,439 s each on 32 vCPUs (AMD EPYC, Intel Xeon).", "r²SCAN+rVV10 relaxation of a molecule in the DFT code, with the learned potential PET-MAD choosing the steps (17 atoms): 42 s on 8 vCPUs (AMD EPYC).", "r²SCAN+rVV10 single point of a molecule in the DFT code, with a search for lower electronic states (17 atoms): 45 s on 8 vCPUs (AMD EPYC).", "r²SCAN+rVV10 single point, with a search for lower electronic states, 7 runs (113 atoms): 6,466 to 12,295 s each on 16 vCPUs (AMD EPYC, Intel Xeon).", "search for the step's paths with the learned potential PET-MAD and D3(BJ), 4 runs (113 atoms): 3,071 to 10,251 s each on 16 vCPUs (AMD EPYC, Intel Xeon).", "r²SCAN+rVV10 search for saddles and their ends in the DFT code, with the learned potential PET-MAD choosing the steps, 2 runs (113 atoms): 7,810 to 30,265 s each on 32 vCPUs (Intel Xeon).", "r²SCAN+rVV10 relaxation, with the learned potential PET-MAD choosing the steps, 2 runs (113 atoms): 4,316 to 4,801 s each on 32 vCPUs (AMD EPYC, Intel Xeon).", "rev-vdW-DF2 single point of a molecule in the DFT code, with a search for lower electronic states (17 atoms): 36 s on 8 vCPUs (AMD EPYC).", "optB88-vdW single point of a molecule in the DFT code, with a search for lower electronic states (17 atoms): 38 s on 8 vCPUs (AMD EPYC).", "RPBE single point of a molecule in the DFT code, with a search for lower electronic states (17 atoms): 17 s on 8 vCPUs (AMD EPYC).", "rev-vdW-DF2 single point, with a search for lower electronic states, 3 runs (96 to 113 atoms): 578 to 1,002 s each on 32 vCPUs (Intel Xeon).", "optB88-vdW single point, with a search for lower electronic states, 3 runs (96 to 113 atoms): 429 to 1,149 s each on 32 vCPUs (AMD EPYC, Intel Xeon).", "RPBE single point, with a search for lower electronic states, 3 runs (96 to 113 atoms): 559 to 689 s each on 32 vCPUs (AMD EPYC, Intel Xeon).", "rev-vdW-DF2 single points on 3 structures in the DFT code, with a search for lower electronic states, 2 runs (113 atoms): 1,696 to 2,937 s each on 32 vCPUs (Intel Xeon).", "optB88-vdW single points on 3 structures in the DFT code, with a search for lower electronic states, 2 runs (113 atoms): 820 to 924 s each on 32 vCPUs (AMD EPYC).", "RPBE single points on 3 structures in the DFT code, with a search for lower electronic states, 2 runs (113 atoms): 1,495 to 4,514 s each on 32 vCPUs (AMD EPYC, Intel Xeon).", "r²SCAN+rVV10 force constants by finite differences in the DFT code, 8 runs (96 to 113 atoms): 670 to 15,478 s each on 16 vCPUs (AMD EPYC, Intel Xeon).", "r²SCAN+rVV10 force constants by finite differences in the DFT code (17 atoms): 810 s on 8 vCPUs (AMD EPYC).", "r²SCAN+rVV10 force constants by finite differences in the DFT code, 2 runs (113 atoms): 12,389 to 18,844 s each on 32 vCPUs (Intel Xeon)."]}